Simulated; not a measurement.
{"formula": "BeO", "space_group": "F-43m", "property": "electronic permittivity and Born charges", "method": {"name": "HSE06 perturbation theory, with the ions held, on the structure from r²SCAN", "program": "dft", "known_error": "In our tests of HSE06 on 19 crystals without moments, the electronic permittivity was typically 2% from the measured one, and at worst 35% too low."}, "notes": ["The indices and the reflectance, at normal incidence, hold well below the gap and above the vibrations, and the polarisability is by Clausius and Mossotti's relation.", "The structure's stability wasn't tested in HSE06.", "The remaining notes are on the crystal's structure and ground state.", "The gap in r²SCAN is typically 20 to 30% too narrow, by our tests."], "caution": "The crystal's structure or ground state is in some doubt; see the notes after the results.", "structure": {"cell": {"a": 3.796}, "sites": [["Be", "4a", 0, 0, 0], ["O", "4c", 0.25, 0.25, 0.25]], "relaxed_in": "r²SCAN", "starting_structure": "a calculated one from the Alexandria database"}, "values": {"electronic_permittivity": 2.94, "refractive_index": 1.72, "principal_refractive_indices": [1.716, 1.716, 1.716], "birefringence": 0.0, "reflectance_below_the_gap": 0.069, "electronic_polarisability_Å3_per_formula_unit": 1.28, "electronic_permittivity_tensor": [[2.94, 0, 0], [0, 2.94, 0], [0, 0, 2.94]], "born_charges_e": [{"site": "Be", "mean": 1.82}, {"site": "O", "mean": -1.82}]}, "measured": ["Measured on BeO (wurtzite, P63mc): electronic permittivity 2.95.", "Measured on BeO (alpha, P63mc): electronic permittivity 3 (300 K, approximate).", "Measured on BeO (P63mc): electronic permittivity 2.9 (from n squared).", "Measured on BeO (hexagonal, P63mc): refractive index 1.72 (at 589 nm).", "Measured on BeO (bromellite (wurtzite type), P63mc): refractive index 1.719 (at 589 nm).", "Measured on BeO (P63mc): refractive index 1.718 (powder, fired at 1700 C).", "Measured on BeO (P63mc): size of the birefringence 0.014 (single crystal).", "Measured on BeO (bromellite, P63mc): size of the birefringence 0.015 (at 589 nm)."], "ground_state": {"method": "r²SCAN", "program": "dft", "energy_above_hull_meV_per_atom": 7, "magnetic_order": "none"}, "notes_on_the_results": {"notes": ["The remaining notes are on the crystal's structure and ground state.", "The crystal lies 7 meV per atom above another structure of this formula, a measured one (COD 9008861) in space group P6_3mc."]}, "run_times": {"this_property": ["HSE06 single point (2 atoms, 6×6×6 k-mesh): 4 s on 16 vCPUs (AMD EPYC).", "HSE06 DFPT permittivity and Born charges with their ground state (2 atoms, 6×6×6 k-mesh, 6×6×6 k-mesh for the field's response in a reduced basis, 10×10×10 k-mesh for the sum of the electric susceptibility, 5×5×5 k-mesh for the exact exchange in that response): 15 s on 16 vCPUs (AMD EPYC).", "Together these used 5.1 vCPU-minutes."]}}